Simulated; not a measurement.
{"formula": "Ag2V4O11", "space_group": "C2/m", "property": "point defect", "of": {"defect": "N on O's site", "site": ["O", "4i", 0.3187, 0, 0.3584]}, "method": {"name": "r²SCAN supercell at one k-point, searched from several starting structures in PBEsol, relaxed in VASP, given its energies by single points in our DFT code, corrected for its size, and set against HSE06's band edges", "program": "VASP 6.6.1 for the supercells' structures, with our DFT code for their energies, our DFT code for the band edges and the permittivity, and pydefect 0.10.1 for the correction", "known_error": "Twenty-four acceptors' levels were 0.26 eV from measured ones on average, and mostly too deep; formation energies were 0.5 eV off for Schottky and Frenkel pairs, nearly all in halides, and a like calculation of neutral oxygen vacancies was 0.8 eV off. All those tests but the oxygen vacancies' had VASP's energies for the supercells, and not our DFT code's. The cells weren't relaxed again in our DFT code, which would usually change the energies only slightly. A capture's relaxation and emission peak are more sensitive to that."}, "notes": ["The remaining notes are on the crystal's structure and ground state.", "r²SCAN puts Cu's and Ag's filled d levels too high, so such a compound's gap is typically 0.8 to 1.5 eV too narrow, and can close."], "caution": "Some of these results are doubtful; see the notes after them.", "values": {"host_band_gap_eV": 1.9, "stable_charges": null, "transition_levels": [{"charges": "+3/+2", "above_valence_band_eV": null, "below_conduction_band_eV": null}, {"charges": "+2/-1", "above_valence_band_eV": null, "below_conduction_band_eV": null}], "formation_energy_with_fermi_level_at_valence_band_top_eV": {"+3": null, "+2": null, "+1": null, "0": 4.24, "-1": 5.3}, "formation_energy_with_fermi_level_in_mid_gap_eV": null, "growth_for_these_energies": {"chemical_potentials_from_elements_at_0_K_eV": {"N": -1.03, "O": -1.06}, "in_equilibrium_with": ["elemental Ag", "N₂ gas at 1000 K and 1 bar", "solid AgV₃O₈ from the Materials Project", "solid AgVO₃ from the Materials Project"]}, "unpaired_electrons": {"+3": null, "+2": null, "-1": 0}, "capture_of_a_carrier": {"charge_before": -1, "captures": "hole", "zero_phonon_line_eV": 1.06, "relaxation_energy_eV": null, "mean_phonon_energy_meV": null, "huang_rhys_factor": null, "classical_barrier_to_nonradiative_capture_eV": null, "emission_peak_if_radiative_eV": null, "emission_width_at_300_K_eV": null}}, "structure": {"cell": {"a": 15.271, "b": 3.542, "c": 9.449, "beta": 127.24}, "sites": [["Ag", "4i", 0.1172, 0, 0.7261], ["V", "4i", 0.1461, 0, 0.15], ["V", "4i", 0.3663, 0, 0.5776], ["O", "2a", 0, 0, 0], ["O", "4i", 0.1652, 0, 0.4092], ["O", "4i", 0.1782, 0, 0.0172], ["O", "4i", 0.3187, 0, 0.3584], ["O", "4i", 0.3465, 0, 0.7819], ["O", "4i", 0.5005, 0, 0.3119]], "relaxed_in": "r²SCAN", "starting_structure": "a measured one from the Crystallography Open Database"}, "ground_state": {"method": "r²SCAN", "program": "our DFT code", "energy_above_hull_meV_per_atom": 4, "magnetic_order": "none"}, "notes_on_the_results": {"notes": ["Charges from +3 to −1 were calculated, in a supercell of 102 atoms whose images lie 10.1 Å apart. There, at one mean-value k-point, away from Γ, VASP relaxed 20 defect structures with PBEsol, and then, with r²SCAN, the best at each charge that the defect held. A relaxation stops, often at its first step in the second functional, once it is predicted to gain under 4 meV more in the first or 8 meV in the second, and that gain is counted. One that runs out of steps may have up to 50 meV left. The size correction (after Kumagai and Oba) uses a static permittivity of 10 to 51 by axis. Of three sites it is on the one that is lowest at a charge of −1, by 0.37 and 0.37 eV in PBEsol. Its other charges were started only there, and on another site its levels may differ. Of the six sites that O has, only three were calculated.", "Aligned by the mean electrostatic potential, HSE06's valence-band top lies 0.69 eV below r²SCAN's, and its conduction-band bottom 0.43 eV above r²SCAN's, whose gap is 0.78 eV with the supercell's settings. Unless it is said below, a deep level stays put while those edges move, so its depth changes by that edge's shift.", "The formation energies and levels are from single points in our DFT code with r²SCAN, at the same k-point, on the structures that VASP relaxed: the perfect cell's and the defect's at charges of +3, +2, +1, 0 and −1. The elements' energies are our DFT code's too, as the chemical potentials are. The structures, the spins, the orbitals that decide which states count and the relaxation that follows a capture are VASP's. So are r²SCAN's own gap and band edges above, and the energy by which the perfect crystal traps a carrier, which therefore compares only roughly with the energies here.", "A charge between +2 and −1 may be stable too.", "At a charge of −1, it has 2 V at 1.79 to 1.89 Å, where O had 1 V at 1.73 Å. At a charge of +2, with one unpaired electron and 61% of the atoms' spin on one N, one V and two Ag, it has 1 O at 1.33 Å, where O had 1 V at 1.73 Å (of which 1 V is now 2.15 Å away), and lies 0.5 Å off the site, and one O atom has moved 1.1 Å towards the defect's site. At a charge of +3, with two unpaired electrons and 58% of the atoms' spin on one N and one V, it has 1 O at 1.26 Å, where O had 1 V at 1.73 Å (of which 1 V is now 2.89 Å away), and lies 0.8 Å off the site, and one O atom has moved 0.8 Å towards the defect's site.", "By these energies the crystal can't form from O₂ at 1000 K and 1 bar (−1.10 eV for O), so, of the growths that its competing phases allow, the one that needs the least of that gas is taken, whether or not it is the best. These energies put the crystal 4 meV per atom above its competing phases of other formulas, which is within the functional's error, so it is taken as level with them, which narrows the chemical potentials' range or fixes them.", "At a charge of −1 the defect can capture a hole from the valence-band top, which frees 1.06 eV. The energy that the atoms then give to phonons is uncertain, since before they move the captured carrier may lie partly in a band, so it isn't given, and nor is what follows from it. Any error in HSE06's gap passes into these energies. This capture is at the level (0/−1), 1.06 eV above the valence-band top and 0.83 eV below the conduction-band bottom. That isn't among the levels above, since the state at a charge of 0 didn't come out stable. In that state, with one unpaired electron and 56% of the atoms' spin on one N and two Ag, it has 2 V at 1.83 to 1.97 Å and 2 Ag at 2.22 Å, where O had 2 V at 1.73 to 2.13 Å and 2 Ag at 2.38 Å. The hole is taken from its band's edge, though by this method it first traps itself in this crystal, by 0.36 eV, which would lower the zero-phonon line by as much.", "The spin isn't settled, since with no unpaired electrons the charge of +3 lies only about 0.01 eV higher than with two.", "No charge more positive than +3 was calculated, though it may reach one, so a level may be missing, and the formation energy too high. Each charge's spin was chosen at a k-point that splits degenerate levels, and in PBEsol unless another came close there, so a higher one may be the true one. Only the nearest neighbours are listed, so longer bonds may be left out.", "With two or more holes, this defect may have a lower structure than the search found, since the atoms around it can then bond or move in more ways than were tried. So the values that this is likeliest to change aren't given, and the others are for the structures that were found."]}, "run_times": {"this_property": ["Our DFT code, r²SCAN single point (17 atoms, 48 k-points): 9 s on 4 vCPUs (AMD EPYC).", "Our DFT code, HSE06 single point with band energies (17 atoms, 81 k-points, bands at 8 k-points): 3.9 min on 16 vCPUs (AMD EPYC).", "Our DFT code, r²SCAN single point with band energies (17 atoms, 108 k-points, bands at 4 k-points): 21 s on 4 vCPUs (AMD EPYC).", "Our DFT code, r²SCAN DFPT Γ-point phonons, permittivity and Born charges with their ground state (17 atoms, 120 k-points, further k-points of its own for the field's response): 73 s on 16 vCPUs (AMD EPYC).", "pydefect, finite-size charge corrections, 22 runs: 2 to 4 s each on 4 vCPUs, summing to 66 s.", "Our DFT code, r²SCAN single point, 6 runs (102 atoms, 1 k-point): from 79 s to 2.0 min (spin-polarised, charged cell) on 4 vCPUs (Intel Xeon), summing to 10 min.", "Its runs, timed or not, include those on the perfect crystal, and any on an element, but not those behind its hull of competing phases."]}}